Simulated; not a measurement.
{"step": "Si2Cl6* → SiCl2SiCl3* + Cl*", "covered_by": "I*, 7 in the cell, or 5.2 a nm²", "face": "Mo₃Si(110)", "about": "Part of a network of reactions for the thermal atomic layer deposition of Mo3Si on itself. The slab was cut from the crystal at rev-vdW-DF2's lattice (a = 4.891 Å), and is 6.7 Å thick, with its lowest 44% of atoms held and Si outermost. In rev-vdW-DF2 it had the lowest surface energy of 15 endings of 5 low-index faces that aren't polar, each in its smallest cell, at chemical potentials midway between those of the film's equilibria with its two neighbouring solids. In rev-vdW-DF2's tests of this slab with Cl, CO and an adatom, a finer k-mesh than the energies' moved an energy of adsorption by up to 0.008 eV (0.5%), a wider cell (where the site was the same) by 0.005 eV (0.3%), and more held layers by 0.05 eV (3.1%), where the percentages are of those energies' mean size.", "method": "Plane-wave PAW DFT in our DFT code. rev-vdW-DF2 made the structures and vibrations, from starts that learned potentials proposed, and r²SCAN+rVV10, optB88-vdW and RPBE are single points on those structures. optB88-vdW is close kin to rev-vdW-DF2, so their agreement shows little. RPBE has no dispersion, so it binds large fragments too weakly, to the slab and to each other. A star marks what is adsorbed. Energies are electronic, with no zero-point energy unless they say so. PET-MAD ran with D3 dispersion. The slab is Mo48Si24, with its lowest 32 atoms held, in a cell of 1.35 nm² by 27.5 Å, with a dipole correction. Its k-mesh is 2×2 shifted for structures and 3×3 shifted for energies, which are extrapolated from a Gaussian smearing of 0.2 eV. Each energy had a search for lower electronic states. rev-vdW-DF2's also tested for a magnet, and the other methods have spin only where it found one. In a bond or a structure the slab's atoms are marked (s) and the layer's (l), and z is from the slab's highest atom under the layer alone. Atoms count as bonded within 1.22 times the sum of their covalent radii plus 0.1 Å, and hollows of different stacking aren't told apart. Wavenumbers are with the slab held still, so by the reduced mass the stretch of a bond to one of its atoms is too low, by up to about half where that atom is much the lighter. The layer is held still too, so the stretch of a heavy atom's bond to one of its light atoms can be several times too low. The layer's copies are spectators, and whatever the equation names is added to them. Every structure has that same count, which stay whole on the slab but are arranged anew, and its energy is taken against the layer alone, as its own search arranged it, which needn't be the lowest way. What is added can squeeze the spectators into the rest of a small cell, which can cost more than on a wide face at this coverage. Only a metal atom that is added, bare or in a complex, may bond to spectators, and not if one of its ligands is their like. Any other bond to one counts as another species, and so as another step. Whether such a layer would form, or last at a process's temperature, isn't tested here. Each reactant and product is at its lowest found, in a cell of its own with the whole layer. But Si2Cl6* was sought by landing the free molecule, so a lower form may lie behind a barrier. A path may pass through such a form, and the values still count from the given one.", "the_layer_alone_in_rev-vdW-DF2": {"copies_by_their_bonds": {"I to 1 Mo and 1 Si": 7}}, "search": "The learned potential PET-MAD began 18 scans and 40 guesses with the bonds half made, tried tops in 176 further arrangements of the spectators, and refined the lowest. DFT tried 1 of its lowest paths, and a lower one may exist. Moves between sites, of the spectators too, are taken to be faster than the step.", "known_errors": ["Against 15 barriers of small molecules on Ru, Rh, Ir and NiAl, derived from measurements (three are those of functionals that match molecular beams, one of them RPBE), the mean absolute error was 0.41 eV (46% of the mean size) in rev-vdW-DF2, 0.50 (55%) in r²SCAN+rVV10, 0.35 (39%) in optB88-vdW and 0.16 (18%) in RPBE. On average rev-vdW-DF2 put the 7 from the gas 0.56 eV (77%) too low, the 5 splittings on the surface 0.29 eV (31%) too low and the 3 recombinations 0.28 eV (22%) too high. In rev-vdW-DF2, 29 differences between them of over 0.2 eV (0.87 on average) were 58% off, and 86% had the right sign. So rev-vdW-DF2 missed our pass mark (0.2 eV and 25%, with differences under 50% off and 85% right in sign). RPBE met it. Trends between faces are barely tested. No measured case had a halogen, a precursor or a large ligand, or was on Mo or a silicide.", "That check is of clean faces. Among spectators only two values were checked, water's binding among O on Ru and CO's barrier to burning among O on Rh (with 0.44 of a layer, against the measured 0.5), and the mean absolute error was 0.18 eV (20% of the mean size) in rev-vdW-DF2, 0.33 (37%) in r²SCAN+rVV10, 0.18 (21%) in optB88-vdW and 0.27 (30%) in RPBE. These are too few for a pass.", "A lower arrangement may exist. A fragment that is no step's reactant has seldom had such a start.", "Of 161 random states and tops on covered faces, a search twice as long from another seed found one lower by over 0.1 eV for 29 (18%), by 1.12 eV at most, and only a higher one for 25. It found one for 1 of the 2 that had none.", "In 14 random cases with no spin in the narrower cells, VASP's r²SCAN+rVV10 gave the saddles' heights over their two ends within 0.008 eV of this program's on average (1.0% of their mean size), and 0.04 eV at worst."], "outcome": "On the lowest proposed path DFT couldn't converge this step's saddle, so the barrier is only an estimate, which may be too high or too low. The top is no stationary point: DFT relaxed it with its reacting coordinates held where PET-MAD's path was highest, and with springs on any other bond within the adsorbate that was about to part. ", "top_above_the_reactants_eV": {"clean": {"rev-vdW-DF2": 0.02, "r²SCAN+rVV10": 0.07, "optB88-vdW": 0.05, "RPBE": 0.13}}, "top_above_the_free_molecule_eV": {"clean": {"rev-vdW-DF2": -0.63, "r²SCAN+rVV10": -0.64, "optB88-vdW": -0.69, "RPBE": 1.06}}, "in_rev-vdW-DF2": {"apart": {"Si2Cl6*": "no bond to the slab"}, "at_the_top": {"bonds_to_the_slab_Å": {"Cl4–Mo(s)": [2.41]}, "own_bonds_Å": {"Cl1–Si2": 2.14, "Si2–Cl3": 2.13, "Si2–Cl4": 2.48, "Si2–Si5": 2.45, "Si5–Cl6": 2.08, "Si5–Cl7": 2.08, "Si5–Cl8": 2.06}, "bader_charge_e": -0.72, "bader_charges_e": {"Cl1": -0.71, "Si2": 1.46, "Cl3": -0.71, "Cl4": -0.57, "Si5": 1.99, "Cl6": -0.73, "Cl7": -0.73, "Cl8": -0.71}, "work_function_eV": {"the_layer_alone": 4.86, "with_it": 5.65}, "wavenumbers_cm-1": "4i 27 42 42 61 62 70 89 109 127 139 160 165 172 181 184 209 279 313 391 454 475 521 539", "to_the_nearest_spectators_Å": ["Cl4–I(l) 3.54", "Cl7–I(l) 3.64", "Cl7–I(l) 3.70"]}}, "notes": ["Si2Cl6* is bound differently on the clean face (Cl to 1 Mo (×3)), so the two faces' values are of unlike states.", "On the clean face, the reactants are still whole on both sides of the saddle, so it only changes how they're bound.", "In RPBE the reactant lies above the free molecule at this structure, so barriers and rates from that state mean little there."], "run_times": ["a search for a fragment's layers with the learned potential PET-MAD (84 atoms): 1,198 s on 16 vCPUs (AMD EPYC).", "anneals by molecular dynamics, and relaxations with a learned potential, and not DFT (79 atoms): 34 s on one shared H100.", "relaxations with a learned potential, and not DFT (79 atoms): 1 s on one shared H100.", "rev-vdW-DF2 relaxation of a slab in our DFT code, 4 runs (79 atoms): 76 to 94 s each on 16 vCPUs (AMD EPYC).", "rev-vdW-DF2 single point on a slab in our DFT code, with a search for lower electronic states, 4 runs (79 to 87 atoms): 33 to 472 s each on 16 vCPUs (AMD EPYC).", "a search for a fragment's poses with the learned potential PET-MAD (80 atoms): 651 s on 16 vCPUs (AMD EPYC).", "a search for a step's saddles with the learned potential PET-MAD, 2 runs (80 to 87 atoms): 969 to 1,970 s each on 16 vCPUs (AMD EPYC).", "a search for a fragment's poses among spectators with the learned potential PET-MAD (87 atoms): 267 s on 16 vCPUs (AMD EPYC).", "rev-vdW-DF2 search for a saddle and its ends in our DFT code, with the learned potential PET-MAD choosing the steps (87 atoms): 7,253 s on 16 vCPUs (AMD EPYC).", "r²SCAN+rVV10 single point on a slab in our DFT code, with a search for lower electronic states, 2 runs (79 to 87 atoms): 226 to 232 s each on 16 vCPUs (AMD EPYC).", "optB88-vdW single point on a slab in our DFT code, with a search for lower electronic states, 2 runs (79 to 87 atoms): 65 to 76 s each on 16 vCPUs (AMD EPYC).", "RPBE single point on a slab in our DFT code, with a search for lower electronic states, 2 runs (79 to 87 atoms): 58 to 65 s each on 16 vCPUs (AMD EPYC).", "rev-vdW-DF2 force constants of an adsorbate by finite differences in our DFT code, 2 runs (87 atoms): 459 to 550 s each on 16 vCPUs (AMD EPYC)."]}